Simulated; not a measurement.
{"material": "amorphous SiO₂/largely crystalline HfO₂ with an oxide layer of 75% Ti and 25% Y", "family": "dipole layers between amorphous silica and largely crystalline hafnia", "design": {"dopant": "Ti", "codopant": "Y", "share": 25}, "added_cations_1e14_per_cm2": {"Ti": 5.44, "Y": 1.81}, "method": "Learned potentials made this structure. NEP89 quenched the two films, and PET-MAD relaxed them, and then, with every mass set to 25 u, melted the middle of the stack at 5000 K, held it at 3200 K for 4.5 ps, cooled it to 1400 K in 9 ps and then to 100 K, and relaxed it. r²SCAN at 500 eV (PAW, Γ point, dipole correction) then relaxed it for up to 12 steps, towards 0.12 eV/Å. Atoms tagged 0 stayed where the potentials put them, and those tagged 2 moved as one body. The undoped stacks' and crystalline oxides' values were calculated beforehand in the DFT code, with the same PAW files. A threshold shift is the vacuum step of a blank, which is the same stack with a layer of HfO₂, less this stack's.", "check_against_measurements": "This method missed its check: for six elements, differences between mean shifts were 0.32 V off, where 0.25 was allowed and predicting no change gives 0.44. That supports a large change's direction, and not its size. The other quantities are unchecked. Measured with Ti alone, in other stacks: about +0.25 V for 1 nm of its oxide (Maeng et al., Applied Physics Letters 96, 082905, 2010). Measured with Y alone, in other stacks: −0.14 V for 0.1 nm of its oxide, and −0.22 V for 0.7 nm (Zheng et al., IEEE Transactions on Electron Devices, 2022).", "limits": "There is no silicon channel, gate metal or fixed charge, and the layer was put at the interface by hand. The potentials have no explicit long-range electrostatics. PET-MAD's energies favour large dipoles more than r²SCAN's do, so it probably exaggerates differences between layers. The slab's free faces can set its gap. The melt's height is fixed by an assumed volume for each oxide, which the added thickness mostly repeats.", "note": "This is one small glass. Its step scatters from glass to glass by 0.6 to 1.2 V, depending on the layer, so only the mean of many is a prediction. A state's shares are as the DFT code divides it among the atoms, and another division would give other shares.", "zero_of_the_shifts": "The blank only adds HfO₂ to HfO₂, which should shift nothing, yet its vacuum step lies 0.26 ± 0.05 V from that of the stack with no layer, for an unknown cause. So the zero of these shifts is unsure by about that much, and those from the blank were mostly more negative than the measured ones. This layer's mean shift is negative from the blank and positive from the stack with no layer, so the calculation doesn't show which way it moves a threshold.", "threshold_shift_of_all_cells_V": {"mean": -0.105, "standard_error": 0.063, "cells": 127, "mean_from_the_stack_with_no_layer": 0.158}, "r2SCAN": {"vacuum_step_hafnia_less_silica_eV": -0.966, "slab_gap_eV": 3.142, "highest_filled_state_shares": {"O": 0.95, "Si": 0.0, "Hf": 0.03, "Y": 0.0, "Ti": 0.02}, "lowest_empty_state_shares": {"O": 0.21, "Si": 0.01, "Hf": 0.0, "Y": 0.0, "Ti": 0.77}, "threshold_shift_V": 0.232, "largest_force_left_eV_per_angstrom": 0.094, "dopants": {"Ti": {"effective_coordination_number": 4.47, "oxygen_bond_angstrom": 1.888, "share_of_its_oxygens_on_Si": 0.32, "share_of_its_oxygens_on_Hf": 0.45}, "Y": {"effective_coordination_number": 5.03, "oxygen_bond_angstrom": 2.224, "share_of_its_oxygens_on_Si": 0.4, "share_of_its_oxygens_on_Hf": 0.4}}, "Si_O_Si_bridges": 44, "oxygens_on_one_Si": 8, "O_O_bonds": 0}, "structure_from_the_learned_potentials": {"cell_angstrom": [10.5, 10.5, 29.0], "elements": "O O Si O O O O O O O Si O O O Si Si O O Si Si O O Si Si O O Si O Si Si O Si Si Si Si Si O Si Si O Si O Si O O O O O Si O O O O O O Si O O O O O O O Si O O Si O O O O O O Hf Hf Hf O O O Hf O O O O O Hf O O O Hf Hf Hf O O O Hf O O O O O Hf O O O O O O O Hf O O O O Hf O Hf O O Hf Hf O O O Hf O O O O O Hf O Hf Hf Hf Hf O Hf O O O Hf O Hf O O Y Ti O O O Ti O Ti O Y O O O O O O Ti O Ti Ti O", "tags": "10100010110100101111011010000011100011111111101011110000100000100001011122112221211122111112122221211212212122121111121221112222222111121112222111111111111111111111111", "positions_angstrom": [[8.548, 8.874, 10.151], [10.096, 2.97, 6.234], [1.152, 9.875, 11.53], [10.276, 7.886, 8.357], [8.275, 9.634, 7.714], [0.673, 5.413, 7.476], [8.376, 5.047, 10.444], [6.567, 9.819, 5.569], [1.162, 6.151, 9.884], [1.409, 0.742, 12.379], [7.968, 6.648, 6.583], [6.082, 6.336, 13.114], [10.433, 0.871, 7.779], [6.603, 4.826, 8.575], [6.368, 7.471, 12.013], [10.237, 1.318, 6.224], [3.469, 2.05, 13.608], [8.541, 2.578, 13.078], [7.647, 1.782, 11.957], [2.171, 5.424, 10.947], [8.426, 7.992, 5.727], [3.753, 1.538, 11.102], [5.562, 4.819, 12.873], [3.906, 7.888, 8.133], [3.383, 6.488, 11.136], [9.047, 0.356, 5.6], [1.273, 0.52, 8.61], [5.052, 3.951, 6.754], [8.095, 9.594, 6.101], [8.754, 8.41, 8.666], [5.979, 4.437, 11.314], [3.671, 8.077, 11.111], [3.187, 2.516, 9.929], [2.573, 0.771, 6.07], [4.541, 2.48, 7.204], [5.128, 10.182, 6.234], [2.422, 8.885, 11.782], [1.856, 1.568, 13.718], [8.691, 9.282, 11.694], [7.705, 8.262, 12.475], [6.802, 5.274, 10.155], [5.025, 8.358, 11.933], [4.514, 1.249, 12.502], [2.796, 4.019, 10.408], [0.94, 5.346, 15.225], [2.347, 10.496, 7.505], [4.0, 4.554, 13.075], [4.578, 6.407, 7.984], [9.105, 3.629, 10.161], [10.31, 3.553, 11.234], [6.512, 6.828, 10.517], [8.038, 2.435, 10.507], [7.896, 7.128, 8.152], [5.435, 1.147, 6.916], [3.135, 2.264, 6.408], [9.962, 4.317, 7.196], [8.13, 0.256, 11.935], [4.354, 2.448, 8.811], [2.32, 7.533, 7.894], [6.473, 6.124, 6.226], [8.878, 5.3, 6.473], [1.109, 0.936, 5.389], [3.968, 8.558, 9.597], [0.96, 6.769, 8.37], [9.624, 3.639, 8.643], [4.681, 8.892, 7.12], [5.628, 5.337, 7.377], [1.846, 1.89, 9.277], [3.78, 10.468, 5.31], [10.268, 9.207, 12.071], [4.529, 10.374, 13.275], [1.006, 10.079, 9.912], [5.869, 5.724, 21.679], [7.124, 2.222, 23.26], [8.86, 3.676, 18.305], [6.114, 2.206, 19.518], [8.592, 5.726, 21.866], [5.87, 2.222, 21.678], [5.832, 0.473, 23.635], [3.587, 7.383, 18.377], [5.83, 7.479, 23.635], [2.081, 0.492, 19.877], [10.084, 9.257, 18.048], [8.768, 3.951, 16.239], [0.577, 3.974, 23.627], [9.708, 7.474, 22.154], [10.408, 7.292, 16.518], [7.242, 7.231, 19.335], [4.146, 0.418, 16.24], [3.535, 0.575, 18.202], [8.74, 0.446, 18.271], [7.126, 9.221, 23.26], [7.56, 2.104, 18.031], [3.344, 2.225, 21.875], [5.872, 9.219, 21.677], [9.706, 3.974, 22.152], [0.578, 0.474, 23.628], [7.261, 4.103, 19.503], [8.594, 9.223, 21.867], [4.693, 3.929, 19.995], [7.239, 0.42, 19.799], [4.456, 7.477, 22.165], [4.864, 2.444, 17.864], [8.273, 7.472, 23.684], [3.018, 3.974, 23.687], [4.802, 7.409, 20.099], [5.83, 3.976, 23.636], [1.996, 4.13, 19.648], [8.271, 3.974, 23.679], [1.869, 9.223, 23.26], [10.017, 3.953, 20.037], [0.576, 7.474, 23.628], [4.6, 9.194, 18.324], [9.952, 7.464, 19.926], [6.007, 5.664, 19.649], [2.357, 2.266, 18.021], [1.014, 2.253, 19.6], [0.62, 5.718, 21.671], [4.75, 5.709, 18.076], [1.87, 5.722, 23.259], [7.125, 5.724, 23.26], [1.998, 7.609, 19.609], [4.738, 0.654, 19.932], [3.287, 7.851, 16.495], [9.707, 0.475, 22.154], [3.342, 9.227, 21.875], [3.017, 0.475, 23.69], [3.342, 5.726, 21.873], [0.616, 2.222, 21.673], [8.273, 0.473, 23.682], [4.458, 0.475, 22.166], [9.965, 0.428, 20.013], [8.818, 7.606, 18.012], [0.906, 9.363, 19.577], [6.196, 9.168, 19.519], [4.458, 3.976, 22.163], [3.44, 4.043, 15.927], [3.384, 4.052, 18.116], [2.983, 6.57, 14.475], [0.619, 9.219, 21.673], [8.59, 2.223, 21.866], [1.871, 2.224, 23.259], [3.016, 7.474, 23.688], [0.75, 5.793, 19.478], [9.734, 5.543, 18.065], [1.075, 2.99, 13.837], [4.9, 2.321, 15.584], [2.684, 4.862, 14.371], [1.882, 9.916, 17.628], [7.553, 9.262, 17.931], [2.106, 5.864, 17.774], [7.844, 3.249, 14.692], [8.04, 6.612, 16.365], [10.461, 4.167, 12.938], [9.553, 0.308, 16.223], [3.443, 9.388, 14.878], [10.135, 2.142, 18.154], [6.045, 1.819, 12.322], [9.174, 5.012, 13.949], [7.027, 1.923, 15.384], [6.233, 3.995, 14.124], [1.691, 0.639, 15.016], [0.579, 9.978, 16.224], [1.309, 8.656, 15.033], [9.456, 5.7, 15.797], [1.67, 6.99, 15.915], [1.412, 5.249, 12.408]]}, "structure_after_r2SCAN": {"cell_angstrom": [10.5, 10.5, 29.0], "elements": "O O Si O O O O O O O Si O O O Si Si O O Si Si O O Si Si O O Si O Si Si O Si Si Si Si Si O Si Si O Si O Si O O O O O Si O O O O O O Si O O O O O O O Si O O Si O O O O O O Hf Hf Hf O O O Hf O O O O O Hf O O O Hf Hf Hf O O O Hf O O O O O Hf O O O O O O O Hf O O O O Hf O Hf O O Hf Hf O O O Hf O O O O O Hf O Hf Hf Hf Hf O Hf O O O Hf O Hf O O Y Ti O O O Ti O Ti O Y O O O O O O Ti O Ti Ti O", "tags": "10100010110100101111011010000011100011111111101011110000100000100001011122112221211122111112122221211212212122121111121221112222222111121112222111111111111111111111111", "positions_angstrom": [[8.548, 8.9, 10.145], [10.096, 2.97, 6.234], [1.162, 9.859, 11.521], [10.276, 7.886, 8.357], [8.275, 9.634, 7.714], [0.673, 5.413, 7.476], [8.422, 5.038, 10.446], [6.567, 9.819, 5.569], [1.146, 6.158, 9.885], [1.434, 0.729, 12.36], [7.968, 6.648, 6.583], [6.131, 6.303, 13.072], [10.433, 0.871, 7.779], [6.603, 4.826, 8.575], [6.391, 7.464, 11.995], [10.237, 1.318, 6.224], [3.532, 1.993, 13.585], [8.639, 2.648, 12.977], [7.695, 1.803, 11.925], [2.186, 5.418, 10.902], [8.426, 7.992, 5.727], [3.772, 1.571, 11.074], [5.626, 4.791, 12.81], [3.906, 7.888, 8.133], [3.4, 6.469, 11.088], [9.047, 0.356, 5.6], [1.273, 0.52, 8.61], [5.052, 3.951, 6.754], [8.095, 9.594, 6.101], [8.754, 8.41, 8.666], [6.034, 4.43, 11.258], [3.68, 8.058, 11.096], [3.179, 2.523, 9.906], [2.573, 0.771, 6.07], [4.541, 2.48, 7.204], [5.128, 10.182, 6.234], [2.429, 8.867, 11.739], [1.924, 1.503, 13.72], [8.698, 9.293, 11.694], [7.708, 8.276, 12.47], [6.853, 5.29, 10.132], [5.021, 8.301, 11.942], [4.585, 1.293, 12.435], [2.804, 4.035, 10.334], [1.097, 5.412, 15.2], [2.347, 10.496, 7.505], [4.087, 4.412, 12.975], [4.578, 6.407, 7.984], [9.128, 3.611, 10.149], [10.388, 3.483, 11.142], [6.561, 6.842, 10.495], [8.061, 2.416, 10.458], [7.896, 7.128, 8.152], [5.435, 1.147, 6.916], [3.135, 2.264, 6.408], [9.962, 4.317, 7.196], [8.148, 0.271, 11.953], [4.354, 2.448, 8.811], [2.32, 7.533, 7.894], [6.473, 6.124, 6.226], [8.878, 5.3, 6.473], [1.109, 0.936, 5.389], [3.996, 8.559, 9.592], [0.96, 6.769, 8.37], [9.624, 3.639, 8.643], [4.681, 8.892, 7.12], [5.628, 5.337, 7.377], [1.841, 1.892, 9.264], [3.78, 10.468, 5.31], [10.274, 9.202, 12.066], [4.728, 10.39, 13.118], [1.001, 10.078, 9.905], [6.173, 5.856, 21.497], [7.428, 2.354, 23.079], [9.12, 3.82, 18.147], [6.388, 2.339, 19.338], [8.896, 5.858, 21.684], [6.174, 2.355, 21.496], [6.136, 0.606, 23.453], [3.85, 7.519, 18.175], [6.134, 7.611, 23.453], [2.357, 0.592, 19.692], [10.332, 9.397, 17.991], [8.868, 4.148, 16.123], [0.881, 4.107, 23.445], [10.012, 7.607, 21.972], [10.752, 7.633, 16.384], [7.516, 7.345, 19.141], [4.388, 0.551, 16.119], [3.771, 0.651, 18.056], [9.016, 0.586, 18.094], [7.43, 9.353, 23.079], [7.84, 2.244, 17.885], [3.648, 2.357, 21.693], [6.176, 9.352, 21.495], [10.011, 4.107, 21.971], [0.882, 0.606, 23.446], [7.526, 4.253, 19.319], [8.898, 9.356, 21.685], [4.971, 4.059, 19.822], [7.524, 0.546, 19.62], [4.76, 7.609, 21.983], [5.14, 2.588, 17.699], [8.578, 7.605, 23.502], [3.323, 4.107, 23.505], [5.074, 7.546, 19.903], [6.135, 4.109, 23.454], [2.26, 4.24, 19.481], [8.575, 4.107, 23.497], [2.173, 9.356, 23.078], [10.292, 4.09, 19.841], [0.881, 7.606, 23.446], [4.891, 9.306, 18.114], [10.239, 7.558, 19.753], [6.264, 5.801, 19.469], [2.629, 2.359, 17.876], [1.255, 2.352, 19.404], [0.924, 5.851, 21.489], [5.0, 5.832, 17.902], [2.174, 5.854, 23.077], [7.43, 5.857, 23.078], [2.294, 7.698, 19.477], [5.027, 0.757, 19.743], [3.661, 7.835, 16.229], [10.011, 0.608, 21.973], [3.646, 9.359, 21.693], [3.322, 0.607, 23.508], [3.646, 5.858, 21.691], [0.921, 2.355, 21.491], [8.577, 0.605, 23.5], [4.762, 0.608, 21.984], [10.27, 0.609, 19.832], [9.086, 7.755, 17.859], [1.216, 9.449, 19.43], [6.468, 9.305, 19.33], [4.762, 4.109, 21.982], [3.602, 4.065, 15.811], [3.651, 4.16, 17.986], [3.164, 6.437, 14.281], [0.923, 9.352, 21.491], [8.894, 2.356, 21.684], [2.175, 2.356, 23.077], [3.32, 7.607, 23.506], [1.039, 5.916, 19.292], [10.019, 5.69, 17.82], [1.148, 2.94, 13.839], [5.116, 2.415, 15.448], [2.772, 4.753, 14.269], [2.204, 9.805, 17.483], [7.823, 9.396, 17.76], [2.374, 5.99, 17.614], [8.0, 3.348, 14.613], [8.376, 6.874, 16.13], [10.536, 4.067, 12.85], [9.802, 0.2, 16.04], [3.698, 9.522, 14.802], [10.397, 2.283, 17.921], [6.103, 1.921, 12.299], [9.356, 5.039, 13.845], [7.265, 1.984, 15.308], [6.354, 4.021, 14.067], [1.851, 0.553, 14.99], [0.726, 9.704, 16.135], [1.67, 8.613, 14.753], [9.705, 5.812, 15.656], [2.01, 7.046, 15.698], [1.47, 5.179, 12.366]]}, "run_times": ["melt and quench of 2 cells with the learned potential PET-MAD, 64 runs (167 atoms): 3,027 to 7,310 s each on 4 vCPUs (AMD EPYC, Intel Xeon).", "r²SCAN relaxation, 128 runs (167 atoms): 113 to 884 s each on 16 vCPUs (AMD EPYC, Intel Xeon).", "HSE06 single point, 4 runs (167 atoms): 478 to 940 s each on 16 vCPUs (AMD EPYC, Intel Xeon)."]}